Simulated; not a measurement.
{"material": "amorphous Al₂Ba₂O₅ on 4H-SiC", "family": "amorphous insulators on GaN and silicon carbide", "design": {"channel": "4H-SiC", "host": "Al", "guest": "Ba", "share": 0.5, "nitrogen": 0}, "what": "one cell of amorphous Al₂Ba₂O₅", "formula": "Al24Ba24O60", "method": "Quenched from the melt with the learned potential PET-MAD, which also gave the vibrations, and relaxed with its cell in r²SCAN (our DFT code). The gap with vibrations is from one snapshot, so its difference from the gap at rest is noisy. A gap is at Γ. It passes over one filled level for every 20 anions, and up to as many empty ones that are spread over fewer than ten atoms. Our DFT code is version 0.2.0, and VASP is version 6.6.1, in our patched build r10. PET-MAD gives forces in two ways, as the gradient of its energy and by a quicker direct prediction, which needn't agree with it. This cell was quenched with the gradient, and the glasses in the method's own check against measurements with the direct forces. The optical permittivity is from r²SCAN in VASP.", "check_against_measurements": {"summary": "Barriers for holes were compared with 18 photoemission values from three groups, mostly of simple oxides on GaN. A change of insulator within one group's values was 0.63 eV off, against 1.03 eV for predicting no change, but among the metal oxides alone it was hardly better than predicting no change. Barriers for electrons failed the same check (1.6 eV off, no better than no change), and oxynitrides, the interface's own dipole and the other properties are unchecked.", "properties": {"barrier for holes": {"bar": "missed, with an error in a change of 0.63 eV, where 0.5 was allowed and predicting no change gives 1.03", "least_change_taken_as_resolved": "0.65 eV"}}, "failed": {"barrier for electrons": "an error in a change of 1.63 eV, against a bar of 0.50 and 1.60 for predicting no change"}}, "known_limit": "Against 12 measured cases on GaN and SiC, ten of this method's conduction edges were within about 0.8 eV, as often high as low. MgO's was about 3 eV too low, and that of an oxide of Al and Ti 1.5 eV too high. So a change in the barrier for electrons between insulators was no better than predicting none.", "caveats": ["By our own rule, a cell is partly crystallised if its cations' strongest Bragg peak is over half a perfect crystal's. Glassy ones have 0.15 to 0.4 of it, and some lie between.", "The hybrid's gaps of these glasses can miss those of real films by about 2 eV either way. Silica's is 9.9 eV against a measured 8.9 (Afanas'ev and Stesmans, 2000), and MgO's barriers on GaN are 2.3 eV for holes and 0.1 for electrons, against a measured 1.2 and 2.8 (Supardan and colleagues, 2019)."], "quench_ps": 14.1, "partly_crystallised": false, "density_g_cm3": 4.363, "optical_permittivity_zz": 3.014, "gap_ev": {"r2scan": 3.718, "hse06": 4.66, "dielectric_dependent_pbe0": 6.122, "dielectric_dependent_pbe0_with_vibrations": 5.977}, "cations": {"Al": {"anions_around": 4.0, "median_bond_angstrom": 1.767}, "Ba": {"anions_around": 5.958, "median_bond_angstrom": 2.744}}, "largest_force_left_ev_angstrom": 0.018, "structure_from_learned_potential": {"lattice_angstrom": [[12.35, 0.0, 0.0], [0.0, 12.35, 0.0], [0.0, 0.0, 12.35]], "sites_fractional": [["O", 0.066, 0.6447, 0.3381], ["Al", 0.1562, 0.91, 0.1108], ["O", 0.166, 0.4645, 0.248], ["O", 0.6776, 0.4301, 0.5052], ["Al", 0.1657, 0.488, 0.109], ["Al", 0.6845, 0.602, 0.9957], ["O", 0.1358, 0.2186, 0.8478], ["Ba", 0.9501, 0.2703, 0.3959], ["Al", 0.4637, 0.9003, 0.7218], ["O", 0.6663, 0.2522, 0.0151], ["O", 0.3534, 0.8221, 0.6859], ["Ba", 0.1892, 0.4296, 0.853], ["Al", 0.95, 0.8309, 0.7445], ["Ba", 0.4595, 0.6521, 0.1958], ["O", 0.941, 0.8549, 0.8825], ["O", 0.9567, 0.9628, 0.6896], ["Al", 0.3266, 0.8668, 0.2967], ["Al", 0.7227, 0.1542, 0.9279], ["O", 0.7826, 0.848, 0.1449], ["O", 0.8202, 0.0824, 0.0007], ["O", 0.5083, 0.3139, 0.1858], ["O", 0.7767, 0.5985, 0.1095], ["O", 0.0882, 0.4316, 0.4578], ["O", 0.0696, 0.7715, 0.6869], ["O", 0.3763, 0.6686, 0.9987], ["Al", 0.5053, 0.0832, 0.8112], ["Ba", 0.3745, 0.188, 0.6131], ["Ba", 0.4785, 0.65, 0.8309], ["O", 0.5111, 0.0304, 0.6717], ["O", 0.2741, 0.7324, 0.2909], ["O", 0.7957, 0.1345, 0.5683], ["O", 0.0509, 0.4601, 0.0314], ["O", 0.9555, 0.6144, 0.8062], ["Al", 0.3982, 0.4741, 0.6296], ["Ba", 0.1761, 0.2083, 0.0763], ["Ba", 0.2103, 0.9044, 0.8046], ["Ba", 0.9421, 0.75, 0.4787], ["O", 0.1691, 0.6663, 0.8728], ["O", 0.8416, 0.3571, 0.6261], ["O", 0.7804, 0.2023, 0.7986], ["Ba", 0.2008, 0.0765, 0.3714], ["O", 0.6702, 0.7126, 0.2931], ["Al", 0.2421, 0.6999, 0.9935], ["Ba", 0.9654, 0.6714, 0.013], ["O", 0.2912, 0.4983, 0.5394], ["O", 0.4693, 0.2169, 0.7995], ["O", 0.7587, 0.6668, 0.8944], ["O", 0.8364, 0.5857, 0.4971], ["Ba", 0.9812, 0.067, 0.8858], ["Al", 0.145, 0.7072, 0.2365], ["O", 0.7341, 0.302, 0.2412], ["Ba", 0.2771, 0.7248, 0.524], ["Al", 0.8216, 0.6419, 0.7712], ["Al", 0.6355, 0.2474, 0.1558], ["O", 0.7421, 0.5512, 0.6957], ["O", 0.468, 0.3661, 0.5555], ["Al", 0.1618, 0.4487, 0.5761], ["Ba", 0.6455, 0.9267, 0.3049], ["O", 0.5807, 0.8212, 0.7283], ["Al", 0.0587, 0.5003, 0.3354], ["O", 0.2287, 0.8418, 0.0081], ["O", 0.6157, 0.716, 0.0577], ["Ba", 0.7409, 0.5118, 0.3095], ["Ba", 0.722, 0.9732, 0.6867], ["O", 0.5126, 0.511, 0.3634], ["O", 0.9838, 0.1847, 0.6713], ["O", 0.6036, 0.5017, 0.9416], ["Ba", 0.4226, 0.9574, 0.0609], ["Al", 0.7913, 0.4804, 0.58], ["O", 0.3825, 0.1898, 0.3457], ["O", 0.1613, 0.0876, 0.6432], ["Al", 0.1218, 0.2142, 0.709], ["O", 0.7788, 0.909, 0.4905], ["O", 0.3927, 0.4626, 0.7681], ["O", 0.1836, 0.3214, 0.6421], ["Al", 0.446, 0.1854, 0.2176], ["Al", 0.8452, 0.2255, 0.6709], ["Ba", 0.3402, 0.4004, 0.3407], ["Al", 0.0242, 0.0559, 0.6107], ["Al", 0.7186, 0.7243, 0.1622], ["Al", 0.0836, 0.6468, 0.7575], ["O", 0.2982, 0.9119, 0.4272], ["O", 0.0728, 0.8203, 0.1849], ["O", 0.0896, 0.0177, 0.0511], ["Ba", 0.6455, 0.2239, 0.4111], ["Al", 0.5445, 0.4746, 0.4933], ["O", 0.626, 0.0581, 0.8815], ["O", 0.7957, 0.0888, 0.3485], ["Ba", 0.7326, 0.8734, 0.9475], ["O", 0.5015, 0.5717, 0.5929], ["O", 0.172, 0.6366, 0.1077], ["O", 0.4182, 0.9712, 0.8446], ["O", 0.938, 0.4447, 0.2879], ["Al", 0.8412, 0.0352, 0.4684], ["Ba", 0.9152, 0.0174, 0.1818], ["O", 0.1274, 0.5453, 0.6729], ["O", 0.8317, 0.7661, 0.6941], ["O", 0.0297, 0.1957, 0.2271], ["Ba", 0.4505, 0.347, 0.9841], ["O", 0.5787, 0.122, 0.2133], ["O", 0.3697, 0.1523, 0.104], ["Ba", 0.9015, 0.3447, 0.1123], ["Ba", 0.659, 0.7134, 0.559], ["Ba", 0.6272, 0.3809, 0.7694], ["O", 0.4577, 0.8595, 0.2444], ["O", 0.9872, 0.0398, 0.4755], ["O", 0.2721, 0.416, 0.051], ["O", 0.2539, 0.9546, 0.2066]]}, "structure_after_r2scan": {"lattice_angstrom": [[12.607, -0.159, -0.126], [-0.159, 12.362, -0.123], [-0.126, -0.123, 11.978]], "sites_fractional": [["O", 0.0694, 0.648, 0.3429], ["Al", 0.1561, 0.9147, 0.1128], ["O", 0.1659, 0.4697, 0.2522], ["O", 0.6723, 0.4183, 0.5096], ["Al", 0.1698, 0.4933, 0.1106], ["Al", 0.6855, 0.604, 0.9962], ["O", 0.1407, 0.2191, 0.8529], ["Ba", 0.9414, 0.2774, 0.398], ["Al", 0.4666, 0.8935, 0.7145], ["O", 0.6646, 0.2513, 0.0117], ["O", 0.3547, 0.8124, 0.685], ["Ba", 0.189, 0.4352, 0.8526], ["Al", 0.9506, 0.831, 0.7442], ["Ba", 0.4607, 0.6596, 0.2002], ["O", 0.9377, 0.8574, 0.886], ["O", 0.9588, 0.9615, 0.6873], ["Al", 0.3269, 0.8729, 0.309], ["Al", 0.7268, 0.1549, 0.927], ["O", 0.789, 0.8464, 0.1538], ["O", 0.8218, 0.086, 0.0041], ["O", 0.5118, 0.3126, 0.1868], ["O", 0.777, 0.6002, 0.1139], ["O", 0.0818, 0.4323, 0.4581], ["O", 0.0671, 0.7721, 0.6864], ["O", 0.3756, 0.6962, 0.003], ["Al", 0.5139, 0.0799, 0.8021], ["Ba", 0.3753, 0.1744, 0.5998], ["Ba", 0.4759, 0.6496, 0.8319], ["O", 0.5161, 0.0215, 0.6594], ["O", 0.2745, 0.7372, 0.3006], ["O", 0.7975, 0.1307, 0.5706], ["O", 0.0582, 0.4558, 0.0294], ["O", 0.955, 0.6157, 0.8055], ["Al", 0.3959, 0.4657, 0.632], ["Ba", 0.1773, 0.2168, 0.0798], ["Ba", 0.2168, 0.9097, 0.7933], ["Ba", 0.9288, 0.7478, 0.4712], ["O", 0.1685, 0.6652, 0.8728], ["O", 0.8472, 0.3536, 0.6173], ["O", 0.7882, 0.2081, 0.8024], ["Ba", 0.1927, 0.0786, 0.3688], ["O", 0.6716, 0.712, 0.3029], ["Al", 0.241, 0.7096, 0.9937], ["Ba", 0.9651, 0.675, 0.0183], ["O", 0.2917, 0.4964, 0.539], ["O", 0.4793, 0.2125, 0.7887], ["O", 0.7628, 0.6682, 0.8966], ["O", 0.8292, 0.5778, 0.4913], ["Ba", 0.982, 0.0689, 0.8894], ["Al", 0.1478, 0.7117, 0.2413], ["O", 0.7345, 0.2971, 0.2446], ["Ba", 0.2546, 0.7187, 0.5256], ["Al", 0.8231, 0.6419, 0.7701], ["Al", 0.634, 0.2451, 0.1551], ["O", 0.7453, 0.5443, 0.6979], ["O", 0.4599, 0.3586, 0.5512], ["Al", 0.1633, 0.448, 0.5743], ["Ba", 0.6463, 0.9293, 0.3022], ["O", 0.58, 0.8152, 0.7235], ["Al", 0.0572, 0.5031, 0.3348], ["O", 0.2206, 0.8504, 0.0022], ["O", 0.6197, 0.7174, 0.0613], ["Ba", 0.7335, 0.5026, 0.3043], ["Ba", 0.7247, 0.9644, 0.6849], ["O", 0.5147, 0.5144, 0.3682], ["O", 0.9863, 0.1849, 0.6734], ["O", 0.6006, 0.5038, 0.9424], ["Ba", 0.4175, 0.9536, 0.0611], ["Al", 0.7899, 0.4744, 0.5789], ["O", 0.3772, 0.1911, 0.3427], ["O", 0.1586, 0.0885, 0.6398], ["Al", 0.1248, 0.2149, 0.7096], ["O", 0.779, 0.9079, 0.4849], ["O", 0.3866, 0.4563, 0.7746], ["O", 0.1829, 0.3225, 0.6413], ["Al", 0.4445, 0.185, 0.2148], ["Al", 0.8505, 0.2262, 0.6725], ["Ba", 0.3436, 0.4012, 0.3314], ["Al", 0.0224, 0.0565, 0.6078], ["Al", 0.7222, 0.7237, 0.1705], ["Al", 0.0808, 0.6475, 0.7563], ["O", 0.2897, 0.9219, 0.4392], ["O", 0.0769, 0.8222, 0.188], ["O", 0.0909, 0.0245, 0.0612], ["Ba", 0.6467, 0.2167, 0.4164], ["Al", 0.5434, 0.4649, 0.4977], ["O", 0.634, 0.0559, 0.8733], ["O", 0.7918, 0.0884, 0.3442], ["Ba", 0.734, 0.8741, 0.9523], ["O", 0.5071, 0.5571, 0.6067], ["O", 0.1746, 0.6418, 0.1087], ["O", 0.4248, 0.9712, 0.8386], ["O", 0.9361, 0.4514, 0.282], ["Al", 0.8399, 0.0351, 0.4654], ["Ba", 0.9201, 0.0205, 0.1873], ["O", 0.1286, 0.5489, 0.6693], ["O", 0.8338, 0.7631, 0.6894], ["O", 0.0246, 0.2056, 0.2247], ["Ba", 0.4459, 0.3411, 0.9785], ["O", 0.5725, 0.1202, 0.2108], ["O", 0.3686, 0.1542, 0.0949], ["Ba", 0.9042, 0.3425, 0.1062], ["Ba", 0.6519, 0.7024, 0.5476], ["Ba", 0.6286, 0.3788, 0.7713], ["O", 0.4557, 0.8634, 0.2593], ["O", 0.9829, 0.0424, 0.4682], ["O", 0.2799, 0.4268, 0.0588], ["O", 0.2583, 0.9547, 0.21]]}, "run_times": ["r²SCAN and HSE06 on the channel's crystal in our DFT code (8 atoms): 8 s on 16 vCPUs (Intel Xeon).", "melt and quench of the insulator on the channel with PET-MAD, 10 runs (279 atoms): 1,095 to 4,038 s each on 16 vCPUs (AMD EPYC, Intel Xeon).", "r²SCAN relaxation of the stack in our DFT code, 10 runs (375 atoms): 244 to 581 s each on 16 vCPUs (AMD EPYC, Intel Xeon).", "melt, quench and vibrations of the glass with PET-MAD, on its energy's gradient, 6 runs (108 atoms): 2,000 to 3,455 s each on 4 vCPUs (AMD EPYC, Intel Xeon).", "r²SCAN relaxation of the glass in our DFT code, 6 runs (108 atoms): 243 to 555 s each on 16 vCPUs (AMD EPYC, Intel Xeon).", "levels of the glass in our DFT code, once with HSE06 and twice with dielectric-dependent PBE0, 6 runs (108 atoms): 201 to 757 s each on 16 vCPUs (AMD EPYC, Intel Xeon)."]}